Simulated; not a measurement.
{"series": "Core levels after a step on amorphous InGaZnO₄ with 6.9 OH per nm²: first ZrL₄ binds at O–H and loses L as HL; and in this step H₂O replaces the grafted group's L with OH, releasing HL", "what_changes": "the ligand L", "about": "These values are gathered from the members' own records, and the series may have further members that aren't given here. A pair of members is compared in the methods that have both. The methods disagree on it if two put it in opposite orders, each by more than any stated margin, and it's otherwise too close to tell if one is within that margin. Signs are counted likewise. A percentage is null where the mean size is within the margin. Agreement between methods doesn't show that they're right.", "quantities": [{"quantity": "Zr 3d5/2 binding energy from the clean face's vacuum level, in eV", "methods_and_checks": ["Plane-wave PAW DFT in VASP 6.6.1, as the difference of total energies with and without a core hole, corrected on a surface for the hole's periodic images. Each functional takes the same structure, which r²SCAN+rVV10 in our DFT code relaxed, mostly from a learned potential's proposal. Each element's binding energies are tied to one measured line, so the functionals' agreement on their size shows little, and it's their changes between members that test them. The runs have a frozen core, and on our test molecules r²SCAN's 2p shifts of Al, Si, P and S were on average 6 to 7% larger than all-electron PySCF's, by up to 0.6 eV, and some metals' were off by as large a share or more. A small shift whose initial- and final-state parts nearly cancel can be off by a larger one. A member with unlike atoms of an element gives the sort that its note names. Unless the quantity names an element, that atom can be of another element from one member to the next, as the one that binds comes first. Outside metals each face has its own zero, its vacuum level, so a change of binding energy between faces includes that of their potentials, and spectra wouldn't show it as it stands. Members can differ in their site and coverage, and their own records have the known errors."], "members": [{"member": "Cl", "note": "3d5/2 of Zr in Cl2HOZr, bonded to O and 2 Cl, and to 2 O of the surface; its own record has a doubt; its sort is unchecked against measurements", "r²SCAN": 186.29, "HSE06": 186.37, "PBEsol": 185.91}, {"member": "NEtMe", "note": "3d5/2 of Zr in C6H17N2OZr, bonded to 2 N and O, and to 2 O of the surface; its own record has a doubt; its sort is unchecked against measurements", "r²SCAN": 185.78, "HSE06": 185.83, "PBEsol": 185.43}, {"member": "NMe₂", "note": "3d5/2 of Zr in C4H13N2OZr, bonded to O and 2 N, and to 2 O of the surface; its sort is unchecked against measurements", "r²SCAN": 185.91, "HSE06": 185.96, "PBEsol": 185.55}], "agreement": {"margin": 0.1, "all methods": {"on_each_member's_sign": {"agree": 3, "disagree": 0}, "on_each_pair's_order": {"agree": 3, "disagree": 0}}, "HSE06 against r²SCAN": {"on_each_member's_sign": {"agree": 3, "disagree": 0}, "on_each_pair's_order": {"agree": 3, "disagree": 0}, "mean_difference": 0.06, "mean_absolute_difference_as_percent_of_the_mean_size": 0.0, "mean_absolute_difference_in_changes_between_members_as_percent_of_their_mean_size": 5.9}, "PBEsol against r²SCAN": {"on_each_member's_sign": {"agree": 3, "disagree": 0}, "on_each_pair's_order": {"agree": 3, "disagree": 0}, "mean_difference": -0.363, "mean_absolute_difference_as_percent_of_the_mean_size": 0.2, "mean_absolute_difference_in_changes_between_members_as_percent_of_their_mean_size": 5.9}}}, {"quantity": "O 1s binding energy from the clean face's vacuum level, in eV", "methods_and_checks": ["Plane-wave PAW DFT in VASP 6.6.1, as the difference of total energies with and without a core hole, corrected on a surface for the hole's periodic images. Each functional takes the same structure, which r²SCAN+rVV10 in our DFT code relaxed, mostly from a learned potential's proposal. Each element's binding energies are tied to one measured line, so the functionals' agreement on their size shows little, and it's their changes between members that test them. The runs have a frozen core, and on our test molecules r²SCAN's 2p shifts of Al, Si, P and S were on average 6 to 7% larger than all-electron PySCF's, by up to 0.6 eV, and some metals' were off by as large a share or more. A small shift whose initial- and final-state parts nearly cancel can be off by a larger one. A member with unlike atoms of an element gives the sort that its note names. Unless the quantity names an element, that atom can be of another element from one member to the next, as the one that binds comes first. Outside metals each face has its own zero, its vacuum level, so a change of binding energy between faces includes that of their potentials, and spectra wouldn't show it as it stands. Members can differ in their site and coverage, and their own records have the known errors."], "members": [{"member": "Cl", "note": "1s of O in Cl2HOZr, bonded to H and Zr, and to In of the surface; its own record has a doubt; its sort is unchecked against measurements", "r²SCAN": 536.18, "HSE06": 536.22, "PBEsol": 536.15}, {"member": "NEtMe", "note": "1s of O in C6H17N2OZr, bonded to H and Zr, and to Zn of the surface; its own record has a doubt; its sort is unchecked against measurements", "r²SCAN": 535.83, "HSE06": 535.85, "PBEsol": 535.84}, {"member": "NMe₂", "note": "1s of O in C4H13N2OZr, bonded to H and Zr; its sort is unchecked against measurements", "r²SCAN": 536.02, "HSE06": 536.03, "PBEsol": 535.99}], "agreement": {"margin": 0.1, "all methods": {"on_each_member's_sign": {"agree": 3, "disagree": 0}, "on_each_pair's_order": {"agree": 3, "disagree": 0}}, "HSE06 against r²SCAN": {"on_each_member's_sign": {"agree": 3, "disagree": 0}, "on_each_pair's_order": {"agree": 3, "disagree": 0}, "mean_difference": 0.0233, "mean_absolute_difference_as_percent_of_the_mean_size": 0.0, "mean_absolute_difference_in_changes_between_members_as_percent_of_their_mean_size": 8.6}, "PBEsol against r²SCAN": {"on_each_member's_sign": {"agree": 3, "disagree": 0}, "on_each_pair's_order": {"agree": 3, "disagree": 0}, "mean_difference": -0.0167, "mean_absolute_difference_as_percent_of_the_mean_size": 0.0, "mean_absolute_difference_in_changes_between_members_as_percent_of_their_mean_size": 11.4}}}, {"quantity": "shift from the substrate's own line, of a surface atom that the species has changed, in eV", "methods_and_checks": ["Plane-wave PAW DFT in VASP 6.6.1, as the difference of total energies with and without a core hole, corrected on a surface for the hole's periodic images. Each functional takes the same structure, which r²SCAN+rVV10 in our DFT code relaxed, mostly from a learned potential's proposal. Each element's binding energies are tied to one measured line, so the functionals' agreement on their size shows little, and it's their changes between members that test them. The runs have a frozen core, and on our test molecules r²SCAN's 2p shifts of Al, Si, P and S were on average 6 to 7% larger than all-electron PySCF's, by up to 0.6 eV, and some metals' were off by as large a share or more. A small shift whose initial- and final-state parts nearly cancel can be off by a larger one. A member with unlike atoms of an element gives the sort that its note names. Unless the quantity names an element, that atom can be of another element from one member to the next, as the one that binds comes first. Outside metals each face has its own zero, its vacuum level, so a change of binding energy between faces includes that of their potentials, and spectra wouldn't show it as it stands. Members can differ in their site and coverage, and their own records have the known errors."], "members": [{"member": "Cl", "note": "1s of surface O bonded to 2 Zn, and to Zr of the species; its own record has a doubt; its sort is unchecked against measurements", "r²SCAN": 0.32, "HSE06": 0.32, "PBEsol": 0.34}, {"member": "NEtMe", "note": "1s of surface O bonded to Ga, and to Zr of the species; its own record has a doubt; its sort is unchecked against measurements", "r²SCAN": 0.19, "HSE06": 0.21, "PBEsol": 0.19}, {"member": "NMe₂", "note": "1s of surface O bonded to Ga, and to Zr of the species; its sort is unchecked against measurements", "r²SCAN": 0.48, "HSE06": 0.5, "PBEsol": 0.46}], "agreement": {"margin": 0.1, "all methods": {"on_each_member's_sign": {"agree": 3, "disagree": 0}, "on_each_pair's_order": {"agree": 3, "disagree": 0}}, "HSE06 against r²SCAN": {"on_each_member's_sign": {"agree": 3, "disagree": 0}, "on_each_pair's_order": {"agree": 3, "disagree": 0}, "mean_difference": 0.0133, "mean_absolute_difference_as_percent_of_the_mean_size": 4.0, "mean_absolute_difference_in_changes_between_members_as_percent_of_their_mean_size": 6.9}, "PBEsol against r²SCAN": {"on_each_member's_sign": {"agree": 3, "disagree": 0}, "on_each_pair's_order": {"agree": 3, "disagree": 0}, "mean_difference": 0.0, "mean_absolute_difference_as_percent_of_the_mean_size": 4.0, "mean_absolute_difference_in_changes_between_members_as_percent_of_their_mean_size": 13.8}}}, {"quantity": "N 1s binding energy from the clean face's vacuum level, in eV", "methods_and_checks": ["Plane-wave PAW DFT in VASP 6.6.1, as the difference of total energies with and without a core hole, corrected on a surface for the hole's periodic images. Each functional takes the same structure, which r²SCAN+rVV10 in our DFT code relaxed, mostly from a learned potential's proposal. Each element's binding energies are tied to one measured line, so the functionals' agreement on their size shows little, and it's their changes between members that test them. The runs have a frozen core, and on our test molecules r²SCAN's 2p shifts of Al, Si, P and S were on average 6 to 7% larger than all-electron PySCF's, by up to 0.6 eV, and some metals' were off by as large a share or more. A small shift whose initial- and final-state parts nearly cancel can be off by a larger one. A member with unlike atoms of an element gives the sort that its note names. Unless the quantity names an element, that atom can be of another element from one member to the next, as the one that binds comes first. Outside metals each face has its own zero, its vacuum level, so a change of binding energy between faces includes that of their potentials, and spectra wouldn't show it as it stands. Members can differ in their site and coverage, and their own records have the known errors."], "members": [{"member": "NEtMe", "note": "1s of N in C6H17N2OZr, bonded to 2 C and Zr, and to Ga of the surface; its own record has a doubt; its sort is unchecked against measurements", "r²SCAN": 403.48, "HSE06": 403.64, "PBEsol": 403.59}, {"member": "NMe₂", "note": "1s of N in C4H13N2OZr, bonded to 2 C and Zr, and to Ga of the surface; its sort is unchecked against measurements", "r²SCAN": 403.51, "HSE06": 403.66, "PBEsol": 403.63}], "agreement": {"margin": 0.1, "all methods": {"on_each_member's_sign": {"agree": 2, "disagree": 0}, "on_each_pair's_order": {"agree": 0, "disagree": 0, "too_close_to_tell": 1}}, "HSE06 against r²SCAN": {"on_each_member's_sign": {"agree": 2, "disagree": 0}, "on_each_pair's_order": {"agree": 0, "disagree": 0, "too_close_to_tell": 1}, "mean_difference": 0.155, "mean_absolute_difference_as_percent_of_the_mean_size": 0.0, "mean_absolute_difference_in_changes_between_members_as_percent_of_their_mean_size": null}, "PBEsol against r²SCAN": {"on_each_member's_sign": {"agree": 2, "disagree": 0}, "on_each_pair's_order": {"agree": 0, "disagree": 0, "too_close_to_tell": 1}, "mean_difference": 0.115, "mean_absolute_difference_as_percent_of_the_mean_size": 0.0, "mean_absolute_difference_in_changes_between_members_as_percent_of_their_mean_size": null}}}, {"quantity": "C 1s binding energy from the clean face's vacuum level, in eV", "methods_and_checks": ["Plane-wave PAW DFT in VASP 6.6.1, as the difference of total energies with and without a core hole, corrected on a surface for the hole's periodic images. Each functional takes the same structure, which r²SCAN+rVV10 in our DFT code relaxed, mostly from a learned potential's proposal. Each element's binding energies are tied to one measured line, so the functionals' agreement on their size shows little, and it's their changes between members that test them. The runs have a frozen core, and on our test molecules r²SCAN's 2p shifts of Al, Si, P and S were on average 6 to 7% larger than all-electron PySCF's, by up to 0.6 eV, and some metals' were off by as large a share or more. A small shift whose initial- and final-state parts nearly cancel can be off by a larger one. A member with unlike atoms of an element gives the sort that its note names. Unless the quantity names an element, that atom can be of another element from one member to the next, as the one that binds comes first. Outside metals each face has its own zero, its vacuum level, so a change of binding energy between faces includes that of their potentials, and spectra wouldn't show it as it stands. Members can differ in their site and coverage, and their own records have the known errors."], "members": [{"member": "NEtMe", "note": "1s of C in C6H17N2OZr, bonded to 3 H and N; its own record has a doubt; its sort is unchecked against measurements", "r²SCAN": 290.48, "HSE06": 290.56, "PBEsol": 290.36}, {"member": "NMe₂", "note": "1s of C in C4H13N2OZr, bonded to 3 H and N; its sort is unchecked against measurements", "r²SCAN": 290.58, "HSE06": 290.64, "PBEsol": 290.51}], "agreement": {"margin": 0.1, "all methods": {"on_each_member's_sign": {"agree": 2, "disagree": 0}, "on_each_pair's_order": {"agree": 0, "disagree": 0, "too_close_to_tell": 1}}, "HSE06 against r²SCAN": {"on_each_member's_sign": {"agree": 2, "disagree": 0}, "on_each_pair's_order": {"agree": 0, "disagree": 0, "too_close_to_tell": 1}, "mean_difference": 0.07, "mean_absolute_difference_as_percent_of_the_mean_size": 0.0, "mean_absolute_difference_in_changes_between_members_as_percent_of_their_mean_size": null}, "PBEsol against r²SCAN": {"on_each_member's_sign": {"agree": 2, "disagree": 0}, "on_each_pair's_order": {"agree": 0, "disagree": 0, "too_close_to_tell": 1}, "mean_difference": -0.095, "mean_absolute_difference_as_percent_of_the_mean_size": 0.0, "mean_absolute_difference_in_changes_between_members_as_percent_of_their_mean_size": null}}}]}